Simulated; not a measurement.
{"formula": "MnAl2O4", "space_group": "Fd-3m", "property": "cell", "units": {"volume": "Å³ per atom", "a": "Å"}, "notes": ["A calculated cell leaves out zero-point and thermal expansion, unless its method names them.", "The starting structure is a calculated one from the Materials Project, with 14 atoms in the primitive cell.", "The ground states with a U are in r²SCAN+U (U = 1.7 eV on Mn) and PBE+U (U = 3.9 eV on Mn).", "Each ground state has the lowest of a few collinear magnetic orders, which needn't be the real crystal's.", "A method without structure_from relaxed the crystal itself. Its time sums all of its runs on this crystal, with any search of magnetic orders. A method with structure_from starts from that ground state, whose runs its time leaves out, and so does one with relaxed_again_from, which then relaxes the crystal by its own method. Runs on elements and free atoms, which many crystals share, are mostly left out too. Machines differ, so like runs' times can differ severalfold. K-points are counted before symmetry."], "caution": "Some of these results are doubtful; see the notes after them.", "calculated": {"the local density approximation": [{"method": "LDA", "program": "our DFT code", "values": {"volume": 9.47, "a": 8.093}, "magnetic_order": "antiferromagnetic", "vCPU_hours": 0.08, "longest_run": "Our DFT code, LDA single point with band energies (14 atoms, 7×7×7 k-mesh, bands at 34 k-points, spin-polarised): 11 s on 4 vCPUs (AMD EPYC)"}], "GGAs": [{"method": "AM05", "program": "VASP 6.6.1", "values": {"volume": 9.85, "a": 8.201}, "magnetic_order": "antiferromagnetic"}, {"method": "BLYP", "program": "our DFT code", "values": {"volume": 10.31, "a": 8.327}, "magnetic_order": "antiferromagnetic", "vCPU_hours": 0.077, "longest_run": "Our DFT code, BLYP single point with band energies (14 atoms, 7×7×7 k-mesh, bands at 33 k-points, spin-polarised): 12 s on 4 vCPUs (AMD EPYC)"}, {"method": "PBE", "program": "our DFT code", "values": {"volume": 10.09, "a": 8.268}, "magnetic_order": "antiferromagnetic", "vCPU_hours": 0.069, "longest_run": "Our DFT code, PBE single point with band energies (14 atoms, 7×7×7 k-mesh, bands at 33 k-points, spin-polarised): 10 s on 4 vCPUs (AMD EPYC)"}, {"method": "PBEsol", "program": "our DFT code", "values": {"volume": 9.81, "a": 8.189}, "magnetic_order": "antiferromagnetic", "vCPU_hours": 0.073, "longest_run": "Our DFT code, PBEsol single point with band energies (14 atoms, 7×7×7 k-mesh, bands at 33 k-points, spin-polarised): 11 s on 4 vCPUs (AMD EPYC)"}, {"method": "revPBE", "program": "our DFT code", "values": {"volume": 10.29, "a": 8.321}, "magnetic_order": "antiferromagnetic", "vCPU_hours": 0.074, "longest_run": "Our DFT code, revPBE single point with band energies (14 atoms, 7×7×7 k-mesh, bands at 33 k-points, spin-polarised): 11 s on 4 vCPUs (AMD EPYC)"}, {"method": "RPBE", "program": "our DFT code", "values": {"volume": 10.35, "a": 8.339}, "magnetic_order": "antiferromagnetic", "vCPU_hours": 0.081, "longest_run": "Our DFT code, RPBE single point with band energies (14 atoms, 7×7×7 k-mesh, bands at 33 k-points, spin-polarised): 12 s on 4 vCPUs (AMD EPYC)"}, {"method": "PBEsol, at 300 K with vibrations, on the crystal relaxed again in that", "program": "Our DFT code; the learned potential PET-OMat", "relaxed_again_from": "r²SCAN+U", "calculation": "quasi-harmonic phonons", "magnetic_order_of_its_ground_state": "antiferromagnetic", "notes": ["Learned potentials only chose its wavevectors and screened its stability."], "values": {"volume": 9.88}, "details": {"volume": "and 9.77 without them"}, "vCPU_hours": 2.7, "longest_run": "Our DFT code, PBEsol single point (28 atoms, 90 k-points, spin-polarised): 42 s on 16 vCPUs (Intel Xeon)"}], "GGAs with dispersion forces": [{"method": "BEEF-vdW", "program": "VASP 6.6.1", "values": {"volume": 10.18, "a": 8.293}, "magnetic_order": "antiferromagnetic"}, {"method": "optB86b-vdW", "program": "VASP 6.6.1", "values": {"volume": 9.94, "a": 8.227}, "magnetic_order": "antiferromagnetic"}, {"method": "optB88-vdW", "program": "VASP 6.6.1", "values": {"volume": 9.99, "a": 8.241}, "magnetic_order": "antiferromagnetic"}, {"method": "PBE+D3", "program": "our DFT code", "caution": "Some of these results are doubtful; see the notes after them.", "values": {"volume": 9.89, "a": 8.212}, "magnetic_order": "antiferromagnetic", "vCPU_hours": 0.071, "longest_run": "Our DFT code, PBE+D3 single point with band energies (14 atoms, 7×7×7 k-mesh, bands at 33 k-points, spin-polarised): 10 s on 4 vCPUs (AMD EPYC)"}, {"method": "rev-vdW-DF2", "program": "VASP 6.6.1", "values": {"volume": 9.96, "a": 8.231}, "magnetic_order": "antiferromagnetic"}, {"method": "revPBE+D3", "program": "our DFT code", "caution": "Some of these results are doubtful; see the notes after them.", "values": {"volume": 9.87, "a": 8.207}, "magnetic_order": "antiferromagnetic", "vCPU_hours": 0.082, "longest_run": "Our DFT code, revPBE+D3 single point with band energies (14 atoms, 7×7×7 k-mesh, bands at 33 k-points, spin-polarised): 12 s on 4 vCPUs (AMD EPYC)"}, {"method": "rVV10", "program": "VASP 6.6.1", "values": {"volume": 10.18, "a": 8.291}, "magnetic_order": "antiferromagnetic"}, {"method": "vdW-DF-cx", "program": "VASP 6.6.1", "values": {"volume": 9.89, "a": 8.213}, "magnetic_order": "antiferromagnetic"}, {"method": "vdW-DF2", "program": "VASP 6.6.1", "values": {"volume": 10.45, "a": 8.365}, "magnetic_order": "antiferromagnetic"}, {"method": "vdW-DF3-opt2", "program": "VASP 6.6.1", "values": {"volume": 9.92, "a": 8.219}, "magnetic_order": "antiferromagnetic"}], "meta-GGAs": [{"method": "LAK", "program": "VASP 6.6.1", "values": {"volume": 9.98, "a": 8.236}, "magnetic_order": "antiferromagnetic"}, {"method": "MS2", "program": "VASP 6.6.1", "values": {"volume": 9.82, "a": 8.192}, "magnetic_order": "antiferromagnetic"}, {"method": "revTPSS", "program": "VASP 6.6.1", "values": {"volume": 9.93, "a": 8.223}, "magnetic_order": "antiferromagnetic"}, {"method": "r²SCAN", "program": "our DFT code", "values": {"volume": 9.83, "a": 8.195}, "magnetic_order": "antiferromagnetic", "vCPU_hours": 0.092, "longest_run": "Our DFT code, r²SCAN single point with band energies (14 atoms, 7×7×7 k-mesh, bands at 32 k-points, spin-polarised): 14 s on 4 vCPUs (AMD EPYC)"}, {"method": "r²SCAN", "program": "VASP 6.6.1", "values": {"volume": 9.82, "a": 8.192}, "magnetic_order": "antiferromagnetic"}, {"method": "r²SCAN+D3", "program": "our DFT code", "caution": "Some of these results are doubtful; see the notes after them.", "values": {"volume": 9.74, "a": 8.17}, "magnetic_order": "antiferromagnetic", "vCPU_hours": 0.097, "longest_run": "Our DFT code, r²SCAN+D3 single point (14 atoms, 7×7×7 k-mesh, spin-polarised): 14 s on 4 vCPUs (Intel Xeon)"}, {"method": "r²SCAN+D4", "program": "our DFT code", "values": {"volume": 9.75, "a": 8.174}, "magnetic_order": "antiferromagnetic", "vCPU_hours": 0.1, "longest_run": "Our DFT code, r²SCAN+D4 single point with band energies (14 atoms, 7×7×7 k-mesh, bands at 32 k-points, spin-polarised): 14 s on 4 vCPUs (AMD EPYC)"}, {"method": "r²SCAN+rVV10", "program": "our DFT code", "values": {"volume": 9.77, "a": 8.179}, "magnetic_order": "antiferromagnetic", "vCPU_hours": 0.18, "longest_run": "Our DFT code, r²SCAN+rVV10 single point with band energies (14 atoms, 7×7×7 k-mesh, bands at 32 k-points, spin-polarised): 23 s on 16 vCPUs (Intel Xeon)"}, {"method": "SCAN", "program": "VASP 6.6.1", "values": {"volume": 9.77, "a": 8.179}, "magnetic_order": "antiferromagnetic"}], "functionals with a Hubbard U": [{"method": "PBE+U", "program": "our DFT code", "values": {"volume": 10.22, "a": 8.302}, "magnetic_order": "antiferromagnetic", "vCPU_hours": 0.077, "longest_run": "Our DFT code, PBE+U single point with band energies (14 atoms, 7×7×7 k-mesh, bands at 32 k-points, spin-polarised): 11 s on 4 vCPUs (AMD EPYC)"}, {"method": "r²SCAN+U", "program": "our DFT code", "values": {"volume": 9.88, "a": 8.209}, "magnetic_order": "antiferromagnetic", "vCPU_hours": 0.097, "longest_run": "Our DFT code, r²SCAN+U single point (14 atoms, 7×7×7 k-mesh, spin-polarised): 16 s on 4 vCPUs (Intel Xeon)"}, {"method": "r²SCAN+U, at 300 K with vibrations", "program": "Our DFT code; the learned potential PET-OMat", "structure_from": "r²SCAN+U", "calculation": "quasi-harmonic phonons", "magnetic_order_of_its_ground_state": "antiferromagnetic", "notes": ["Learned potentials only chose its wavevectors and screened its stability."], "values": {"volume": 9.99}, "details": {"volume": "and 9.88 without them"}, "vCPU_hours": 1.0, "longest_run": "Our DFT code, r²SCAN+U single point (28 atoms, 36 k-points, spin-polarised): 41 s on 16 vCPUs (AMD EPYC)"}], "hybrid functionals": [{"method": "B3LYP", "program": "our DFT code", "values": {"volume": 10.0, "a": 8.243}, "magnetic_order": "antiferromagnetic", "vCPU_hours": 0.8, "longest_run": "Our DFT code, B3LYP relaxation (14 atoms, 3×3×3 k-mesh, spin-polarised, 5 steps): 37 s on 16 vCPUs (Intel Xeon)"}, {"method": "HSE06", "program": "our DFT code", "values": {"volume": 9.82, "a": 8.192}, "magnetic_order": "antiferromagnetic", "vCPU_hours": 0.92, "longest_run": "Our DFT code, HSE06 single point (14 atoms, 3×3×3 k-mesh, spin-polarised): 34 s on 16 vCPUs (AMD EPYC)"}, {"method": "HSE06+D3", "program": "our DFT code", "caution": "Some of these results are doubtful; see the notes after them.", "values": {"volume": 9.59, "a": 8.128}, "magnetic_order": "antiferromagnetic", "vCPU_hours": 0.86, "longest_run": "Our DFT code, HSE06+D3 single point (14 atoms, 3×3×3 k-mesh, spin-polarised): 34 s on 16 vCPUs (Intel Xeon)"}, {"method": "HSEsol", "program": "our DFT code", "values": {"volume": 9.62, "a": 8.138}, "magnetic_order": "antiferromagnetic", "vCPU_hours": 2.7, "longest_run": "Our DFT code, HSEsol relaxation (14 atoms, 3×3×3 k-mesh, spin-polarised, 6 steps): 4.4 min on 16 vCPUs (AMD EPYC)"}, {"method": "PBE0", "program": "our DFT code", "values": {"volume": 9.82, "a": 8.192}, "magnetic_order": "antiferromagnetic", "vCPU_hours": 0.9, "longest_run": "Our DFT code, PBE0 single point with band energies (14 atoms, 4×4×4 k-mesh, bands at 1 k-point, spin-polarised): 74 s on 16 vCPUs (Intel Xeon)"}, {"method": "r²SCAN0", "program": "our DFT code", "values": {"volume": 9.67, "a": 8.152}, "magnetic_order": "antiferromagnetic", "vCPU_hours": 0.99, "longest_run": "Our DFT code, r²SCAN0 relaxation (14 atoms, 3×3×3 k-mesh, spin-polarised, 4 steps): 57 s on 16 vCPUs (AMD EPYC)"}, {"method": "r²SCANh", "program": "our DFT code", "values": {"volume": 9.75, "a": 8.174}, "magnetic_order": "antiferromagnetic", "vCPU_hours": 1.6, "longest_run": "Our DFT code, r²SCANh relaxation (14 atoms, 3×3×3 k-mesh, spin-polarised, 4 steps): 2.6 min on 16 vCPUs (AMD EPYC)"}]}, "without_a_value": [{"methods": ["OFR2 in VASP"], "why": "Our set-up doesn't run it."}, {"methods": ["AFQMC on the volume"], "why": "Our set-up doesn't run it: As it's set up here, AFQMC walks closed shells at one k-point, so it takes only an insulator without moments, and this crystal isn't one."}], "notes_on_the_results": {"notes_on_several_methods": [{"methods": ["PBE+D3", "revPBE+D3", "r²SCAN+D3", "HSE06+D3"], "note": "D3's coefficients change steeply with this crystal's size, which may have given it a false cell, energy, modulus or magnetic order."}]}}